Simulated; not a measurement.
{"formula": "AgPuH2Cl8", "space_group": "P-1", "property": "magnetic ground state among collinear orders", "method": {"name": "r²SCAN+rVV10", "program": "dft", "known_error": "On compounds of Ce, Yb and the actinides in our tests, it told rightly whether a magnet has a net moment or is an antiferromagnet in 29 of 41, and gave moments to 30 of 43 that have no magnetic order."}, "notes": ["The moments are spins alone, and a site's is that within a sphere whose radius is about 0.4 of its atom's shortest bond.", "A label such as Cl1 counts that element's sites, in the structure's order.", "The values with spin–orbit coupling rest on a further run, with no atom moved and the spins started along c. All the others leave it out. A small change in an actinide's spin doesn't show that the coupling matters little.", "A partly filled 5f shell has several states in r²SCAN, and a calculation can end in one that is up to 0.1 eV per atom above the lowest, with another gap and another ranking of the magnetic orders.", "The moments on plutonium are the spins alone, without the orbital moment, which opposes the spin and is usually as large or larger. The real moments on plutonium, and their order, may be quite different, or they may vanish.", "r²SCAN puts the filled 5f levels of plutonium too high and the empty ones too low, so the real gap may be much wider than r²SCAN's, as it was by 1.5 to 2 eV in our tests of three dioxides.", "With spin–orbit coupling a gap in r²SCAN+rVV10 is usually too narrow, so it needn't be nearer the real one than the gap without."], "caution": "Some of these results are doubtful; see the notes after them.", "structure": {"cell": {"a": 6.125, "b": 6.587, "c": 7.163, "alpha": 89.43, "beta": 89.77, "gamma": 87.9}, "sites": [["Ag", "1a", 0, 0, 0], ["Pu", "1b", 0, 0, 0.5], ["H", "2i", 0.2655, 0.3577, 0.1786], ["Cl", "2i", 0.2482, 0.835, 0.2427], ["Cl", "2i", 0.2495, 0.838, 0.7586], ["Cl", "2i", 0.2429, 0.3074, 0.4917], ["Cl", "2i", 0.2624, 0.3509, -0.0032]], "relaxed_in": "r²SCAN+rVV10", "starting_structure": "a calculated one from the Alexandria database"}, "values": {"magnetic_order": "ferrimagnetic", "kind_of_order_is_decided_in_this_method": false, "net_moment_μB_per_formula_unit": 3.0, "magnetisation_T": 0.12, "site_moments_μB": {"Ag": -0.34, "Pu": 3.81, "Cl1": -0.15, "Cl2": -0.15, "Cl3": -0.05}, "with_spin_orbit": {"sizes_of_spin_moments_μB": {"Ag": 0.32, "Pu": 3.59}, "net_spin_moment_μB_per_formula_unit": 2.87}, "without_it_on_the_same_k_points": {"sizes_of_spin_moments_μB": {"Ag": 0.34, "Pu": 3.81}, "net_spin_moment_μB_per_formula_unit": 3.0}, "list_of_orders": [{"order": "parallel spins on Pu with Ag opposed", "energy_meV_per_magnetic_atom": 0}, {"order": "spins opposed in all of the Ag–Pu pairs at 3.58 Å, none of the Ag–Ag pairs at 6.12 Å, none of the Pu–Pu pairs at 6.12 Å and all of the Ag–Ag pairs at 6.59 Å", "energy_meV_per_magnetic_atom": 0.3}, {"order": "spins opposed in all of the Ag–Pu pairs at 3.58 Å, all of the Ag–Ag pairs at 6.12 Å, all of the Pu–Pu pairs at 6.12 Å and half of the Ag–Ag pairs at 6.59 Å", "energy_meV_per_magnetic_atom": 0.4}]}, "ground_state": {"method": "r²SCAN+rVV10", "program": "dft", "energy_above_hull_meV_per_atom": 33}, "notes_on_the_results": {"notes": ["By their coarse meshes of k-points, the list's energies can be several meV off.", "The lowest orders that were compared lie within 1 meV per magnetic atom of each other, so in this method the crystal would order only below about 10 K, if at all, unless other pairs of spins couple more strongly.", "The magnetic order is undecided, since the lowest states are too close to rank with confidence. One of them has opposed spins and no net moment, and the values are for another.", "This is the lowest state found from 14 collinear starts. The list's distances and energies, per Pu, are from rougher runs with fewer k-points, on the structure relaxed from parallel spins. With the full k-points, and relaxed only where that promised a gain, the best other state whose large spins aren't parallel lies 0.3 meV per Pu higher. In the rougher runs, an opposed order at +0.7 meV per Pu has a gap in r²SCAN+rVV10 that is 0.06 eV wider than parallel spins'. The list leaves out further states, from +0.7 up."]}}